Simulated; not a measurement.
{"series": "Core levels after adsorption of aromatic rings on Mo(110), with half a layer of O in threefold hollows (2×1)", "what_changes": "the ring", "about": "These values are gathered from the members' own records, and the series may have further members that aren't given here. A pair of members is compared in the methods that have both. The methods disagree on it if two put it in opposite orders, each by more than any stated margin, and it's otherwise too close to tell if one is within that margin. Signs are counted likewise. A percentage is null where the mean size is within the margin. Agreement between methods doesn't show that they're right.", "quantities": [{"quantity": "N 1s binding energy from the Fermi level, in eV", "methods_and_checks": ["Plane-wave PAW DFT in VASP 6.6.1, as the difference of total energies with and without a core hole, corrected on a surface for the hole's periodic images. Each functional takes the same structure, which r²SCAN+rVV10 in our DFT code relaxed, mostly from a learned potential's proposal. Each element's binding energies are tied to one measured line, so the functionals' agreement on their size shows little, and it's their changes between members that test them. The runs have a frozen core, and on our test molecules r²SCAN's 2p shifts of Al, Si, P and S were on average 6 to 7% larger than all-electron PySCF's, by up to 0.6 eV, and some metals' were off by as large a share or more. A small shift whose initial- and final-state parts nearly cancel can be off by a larger one. A member with unlike atoms of an element gives the sort that its note names. Unless the quantity names an element, that atom can be of another element from one member to the next, as the one that binds comes first. Outside metals each face has its own zero, its vacuum level, so a change of binding energy between faces includes that of their potentials, and spectra wouldn't show it as it stands. Members can differ in their site and coverage, and their own records have the known errors."], "members": [{"member": "pyridine", "note": "1s of N in pyridine, bonded to 2 C, and to 2 Mo of the surface; its sort is unchecked against measurements", "r²SCAN": 399.29, "RPBE": 399.21, "PBEsol": 399.38}, {"member": "imidazole", "note": "1s of N in imidazole, bonded to 2 C, and to 2 Mo of the surface; its sort is unchecked against measurements", "r²SCAN": 399.74, "RPBE": 399.69, "PBEsol": 399.83}, {"member": "triazole", "note": "1s of N in triazole, bonded to C and N, and to Mo of the surface; its sort is unchecked against measurements", "r²SCAN": 400.3, "RPBE": 400.21, "PBEsol": 400.36}, {"member": "benzotriazole", "note": "1s of N in benzotriazole, bonded to N and C, and to 2 Mo of the surface; its sort is unchecked against measurements", "r²SCAN": 399.63, "RPBE": 399.64, "PBEsol": 399.86}], "agreement": {"margin": 0.1, "all methods": {"on_each_member's_sign": {"agree": 4, "disagree": 0}, "on_each_pair's_order": {"agree": 5, "disagree": 0, "too_close_to_tell": 1}}, "RPBE against r²SCAN": {"on_each_member's_sign": {"agree": 4, "disagree": 0}, "on_each_pair's_order": {"agree": 5, "disagree": 0, "too_close_to_tell": 1}, "mean_difference": -0.0525, "mean_absolute_difference_as_percent_of_the_mean_size": 0.0, "mean_absolute_difference_in_changes_between_members_as_percent_of_their_mean_size": 10.5}, "PBEsol against r²SCAN": {"on_each_member's_sign": {"agree": 4, "disagree": 0}, "on_each_pair's_order": {"agree": 5, "disagree": 0, "too_close_to_tell": 1}, "mean_difference": 0.117, "mean_absolute_difference_as_percent_of_the_mean_size": 0.0, "mean_absolute_difference_in_changes_between_members_as_percent_of_their_mean_size": 16.2}}}, {"quantity": "shift of the named atom's line from the free molecule's, in eV", "methods_and_checks": ["Plane-wave PAW DFT in VASP 6.6.1, as the difference of total energies with and without a core hole, corrected on a surface for the hole's periodic images. Each functional takes the same structure, which r²SCAN+rVV10 in our DFT code relaxed, mostly from a learned potential's proposal. Each element's binding energies are tied to one measured line, so the functionals' agreement on their size shows little, and it's their changes between members that test them. The runs have a frozen core, and on our test molecules r²SCAN's 2p shifts of Al, Si, P and S were on average 6 to 7% larger than all-electron PySCF's, by up to 0.6 eV, and some metals' were off by as large a share or more. A small shift whose initial- and final-state parts nearly cancel can be off by a larger one. A member with unlike atoms of an element gives the sort that its note names. Unless the quantity names an element, that atom can be of another element from one member to the next, as the one that binds comes first. Outside metals each face has its own zero, its vacuum level, so a change of binding energy between faces includes that of their potentials, and spectra wouldn't show it as it stands. Members can differ in their site and coverage, and their own records have the known errors."], "members": [{"member": "pyridine", "note": "1s of N in pyridine, bonded to 2 C, and to 2 Mo of the surface; counted from free pyridine's N bonded to 2 C; its sort is unchecked against measurements", "r²SCAN": -0.2, "RPBE": -0.37, "PBEsol": -0.14}, {"member": "thiophene", "note": "2p3/2 of S in thiophene, bonded to 2 C, and to Mo of the surface; counted from free thiophene's S bonded to 2 C; its sort is unchecked against measurements", "r²SCAN": -0.75, "RPBE": -0.89, "PBEsol": -0.78}, {"member": "imidazole", "note": "1s of N in imidazole, bonded to 2 C, and to 2 Mo of the surface; counted from free imidazole's N bonded to 2 C; its sort is unchecked against measurements", "r²SCAN": 0.51, "RPBE": 0.34, "PBEsol": 0.54}, {"member": "triazole", "note": "1s of N in triazole, bonded to C and N, and to Mo of the surface; counted from free triazole's N bonded to C and N; its sort is unchecked against measurements", "r²SCAN": -0.4, "RPBE": -0.58, "PBEsol": -0.4}, {"member": "benzotriazole", "note": "1s of N in benzotriazole, bonded to N and C, and to 2 Mo of the surface; counted from free benzotriazole's N bonded to N and C; its sort is unchecked against measurements", "r²SCAN": -0.46, "RPBE": -0.5, "PBEsol": -0.24}], "agreement": {"margin": 0.1, "all methods": {"on_each_member's_sign": {"agree": 5, "disagree": 0}, "on_each_pair's_order": {"agree": 8, "disagree": 0, "too_close_to_tell": 2}}, "RPBE against r²SCAN": {"on_each_member's_sign": {"agree": 5, "disagree": 0}, "on_each_pair's_order": {"agree": 9, "disagree": 0, "too_close_to_tell": 1}, "mean_difference": -0.14, "mean_absolute_difference_as_percent_of_the_mean_size": 30.2, "mean_absolute_difference_in_changes_between_members_as_percent_of_their_mean_size": 11.2}, "PBEsol against r²SCAN": {"on_each_member's_sign": {"agree": 5, "disagree": 0}, "on_each_pair's_order": {"agree": 8, "disagree": 0, "too_close_to_tell": 2}, "mean_difference": 0.056, "mean_absolute_difference_as_percent_of_the_mean_size": 14.7, "mean_absolute_difference_in_changes_between_members_as_percent_of_their_mean_size": 20.1}}}, {"quantity": "C 1s binding energy from the Fermi level, in eV", "methods_and_checks": ["Plane-wave PAW DFT in VASP 6.6.1, as the difference of total energies with and without a core hole, corrected on a surface for the hole's periodic images. Each functional takes the same structure, which r²SCAN+rVV10 in our DFT code relaxed, mostly from a learned potential's proposal. Each element's binding energies are tied to one measured line, so the functionals' agreement on their size shows little, and it's their changes between members that test them. The runs have a frozen core, and on our test molecules r²SCAN's 2p shifts of Al, Si, P and S were on average 6 to 7% larger than all-electron PySCF's, by up to 0.6 eV, and some metals' were off by as large a share or more. A small shift whose initial- and final-state parts nearly cancel can be off by a larger one. A member with unlike atoms of an element gives the sort that its note names. Unless the quantity names an element, that atom can be of another element from one member to the next, as the one that binds comes first. Outside metals each face has its own zero, its vacuum level, so a change of binding energy between faces includes that of their potentials, and spectra wouldn't show it as it stands. Members can differ in their site and coverage, and their own records have the known errors."], "members": [{"member": "pyridine", "note": "1s of C in pyridine, bonded to H, N and C; its sort is unchecked against measurements", "r²SCAN": 285.13, "RPBE": 285.0, "PBEsol": 285.11}, {"member": "thiophene", "note": "1s of C in thiophene, bonded to H, C and S; its sort is unchecked against measurements", "r²SCAN": 284.49, "RPBE": 284.44, "PBEsol": 284.51}, {"member": "imidazole", "note": "1s of C in imidazole, bonded to H and 2 N; its sort is unchecked against measurements", "r²SCAN": 286.28, "RPBE": 286.15, "PBEsol": 286.25}, {"member": "triazole", "note": "1s of C in triazole, bonded to H and 2 N; the mean of 1 at 285.81 and 1 at 286.24 in r²SCAN; its sort is unchecked against measurements", "r²SCAN": 286.02, "RPBE": 285.9, "PBEsol": 285.97}, {"member": "benzotriazole", "note": "1s of C in benzotriazole, bonded to N and 2 C; its sort is unchecked against measurements", "r²SCAN": 285.64, "RPBE": 285.59, "PBEsol": 285.72}], "agreement": {"margin": 0.1, "all methods": {"on_each_member's_sign": {"agree": 5, "disagree": 0}, "on_each_pair's_order": {"agree": 10, "disagree": 0}}, "RPBE against r²SCAN": {"on_each_member's_sign": {"agree": 5, "disagree": 0}, "on_each_pair's_order": {"agree": 10, "disagree": 0}, "mean_difference": -0.096, "mean_absolute_difference_as_percent_of_the_mean_size": 0.0, "mean_absolute_difference_in_changes_between_members_as_percent_of_their_mean_size": 5.4}, "PBEsol against r²SCAN": {"on_each_member's_sign": {"agree": 5, "disagree": 0}, "on_each_pair's_order": {"agree": 10, "disagree": 0}, "mean_difference": 0.0, "mean_absolute_difference_as_percent_of_the_mean_size": 0.0, "mean_absolute_difference_in_changes_between_members_as_percent_of_their_mean_size": 6.9}}}, {"quantity": "shift from the substrate's own line, of a surface atom that the species has changed, in eV", "methods_and_checks": ["Plane-wave PAW DFT in VASP 6.6.1, as the difference of total energies with and without a core hole, corrected on a surface for the hole's periodic images. Each functional takes the same structure, which r²SCAN+rVV10 in our DFT code relaxed, mostly from a learned potential's proposal. Each element's binding energies are tied to one measured line, so the functionals' agreement on their size shows little, and it's their changes between members that test them. The runs have a frozen core, and on our test molecules r²SCAN's 2p shifts of Al, Si, P and S were on average 6 to 7% larger than all-electron PySCF's, by up to 0.6 eV, and some metals' were off by as large a share or more. A small shift whose initial- and final-state parts nearly cancel can be off by a larger one. A member with unlike atoms of an element gives the sort that its note names. Unless the quantity names an element, that atom can be of another element from one member to the next, as the one that binds comes first. Outside metals each face has its own zero, its vacuum level, so a change of binding energy between faces includes that of their potentials, and spectra wouldn't show it as it stands. Members can differ in their site and coverage, and their own records have the known errors."], "members": [{"member": "pyridine", "note": "3d5/2 of surface Mo bonded to 2 O and 10 Mo, and to N of the species; its sort is unchecked against measurements", "r²SCAN": 0.51, "RPBE": 0.47, "PBEsol": 0.47}, {"member": "thiophene", "note": "3d5/2 of surface Mo bonded to O and 10 Mo, and to S of the species; its sort is unchecked against measurements", "r²SCAN": 0.18, "RPBE": 0.13, "PBEsol": 0.14}, {"member": "imidazole", "note": "3d5/2 of surface Mo bonded to 2 O and 10 Mo, and to N of the species; its sort is unchecked against measurements", "r²SCAN": 0.52, "RPBE": 0.47, "PBEsol": 0.47}, {"member": "triazole", "note": "3d5/2 of surface Mo bonded to O and 10 Mo, and to N of the species; its sort is unchecked against measurements", "r²SCAN": 0.31, "RPBE": 0.25, "PBEsol": 0.26}, {"member": "benzotriazole", "note": "3d5/2 of surface Mo bonded to O and 10 Mo, and to N of the species; its sort is unchecked against measurements", "r²SCAN": 0.14, "RPBE": 0.12, "PBEsol": 0.12}], "agreement": {"margin": 0.1, "all methods": {"on_each_member's_sign": {"agree": 5, "disagree": 0}, "on_each_pair's_order": {"agree": 8, "disagree": 0, "too_close_to_tell": 2}}, "RPBE against r²SCAN": {"on_each_member's_sign": {"agree": 5, "disagree": 0}, "on_each_pair's_order": {"agree": 8, "disagree": 0, "too_close_to_tell": 2}, "mean_difference": -0.044, "mean_absolute_difference_as_percent_of_the_mean_size": 13.3, "mean_absolute_difference_in_changes_between_members_as_percent_of_their_mean_size": 8.3}, "PBEsol against r²SCAN": {"on_each_member's_sign": {"agree": 5, "disagree": 0}, "on_each_pair's_order": {"agree": 8, "disagree": 0, "too_close_to_tell": 2}, "mean_difference": -0.04, "mean_absolute_difference_as_percent_of_the_mean_size": 12.0, "mean_absolute_difference_in_changes_between_members_as_percent_of_their_mean_size": 6.4}}}]}